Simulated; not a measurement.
{"formula": "CaAlIO6", "space_group": "P-31c", "property": "Bader charges", "method": {"name": "r²SCAN, with Bader's analysis of the density", "program": "our DFT code", "known_error": "In our tests on over 100 crystals, our DFT code's and VASP's mean charges of an element differed by 0.01 e in the median, and by about 0.3 e at most, in perchlorates, where our DFT code's match a calculation with all the electrons."}, "notes": ["A Bader charge is not an oxidation state: in a salt it's usually smaller, and in an alloy it also counts how the atoms share the space.", "Our own script averages the atoms' charges, and gives any maximum of the density on a bond between two like atoms of a non-metal or metalloid to those atoms.", "The values leave out spin–orbit coupling.", "The remaining notes are on the crystal's structure and ground state.", "The gap in r²SCAN is typically 20 to 30% too narrow, by our tests."], "structure": {"cell": {"a": 5, "c": 10.123}, "sites": [["Ca", "2b", 0, 0, 0], ["Al", "2c", "1/3", "2/3", 0.25], ["I", "2d", "2/3", "1/3", 0.25], ["O", "12i", 0.0041, 0.3754, 0.6463]], "relaxed_in": "r²SCAN", "starting_structure": "a calculated one from the Alexandria database"}, "values": {"mean_charges_e": {"Ca": 1.69, "Al": 2.59, "I": 3.67, "O": -1.32}, "mean_basin_volumes_Å3": {"Ca": 12.3, "Al": 3.2, "I": 8.3, "O": 14.3}}, "ground_state": {"method": "r²SCAN", "program": "our DFT code", "energy_above_hull_meV_per_atom": 0, "magnetic_order": "none"}, "run_times": {"this_property": ["Our DFT code, r²SCAN single point with Bader charges (18 atoms, 256 k-points): 25 s on 4 vCPUs (Intel Xeon)."]}}